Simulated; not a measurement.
{"property": "core-level binding energies and their shifts (XPS)", "molecule": "SiH3(NEt2)", "molecule_name": "(diethylamino)silane", "structure_from": "One conformer of a single free molecule, which r²SCAN+rVV10 in our DFT code relaxed from the learned potential OrbMol's. Some such vapours are largely dimers, and some of these compounds may never have been made.", "series": ["Core levels of the monoaminosilanes, as free molecules, changing the amino group"], "definition": "A binding energy is the energy that takes one electron out of that atom's core shell, with the other electrons relaxed and the nuclei held, as in the main line of an X-ray photoelectron spectrum (XPS). It counts from the vacuum level. A shift is this line less the other, so that a positive one is a higher binding energy. Its initial-state part is the change in the depth of the shell's Kohn–Sham level without a hole, and its final-state part is the rest, which is negative where the hole is better screened. Satellites, multiplets and vibrations are left out.", "method": "Plane-wave PAW DFT in VASP 6.6.1, in r²SCAN, HSE06, RPBE and PBEsol, all on that one structure, with a cutoff of 450 eV, real-space projectors, Gaussian smearing of 0.05 eV and a cube 16 Å wide, with the Coulomb kernel cut off. The PAW files are Si_GW, H, C and N_GW. Each energy is the difference of two self-consistent total energies, with and without the hole (ΔSCF). The hole is spherical and has no spin, and the rest of the core is frozen. The runs have no spin. The electron leaves the molecule. With a hole the bands' fillings are held, with few or no empty bands, so VASP's warnings of too few bands and of their order are expected. The energy is minimised until a step gains under 3 meV, or for at most 40 steps (twice, if those still gain over 30), in PBEsol from the ground state's orbitals, and then in each other functional from the last one's. That aims at the state which grows out of the ground state, though where the hole pulls an empty level down, electrons can drift into it. Charges are Bader's, from critic2, and count the hole's own. They're only a rough guide to a shift, since a hole makes its atom's basin swell, and the border between two atoms of one element moves easily.", "scale": "The calculation gives only differences, so each functional is made to match one measured line of each element, which no shift depends on: Si 2p3/2 at 107.1 eV in SiH4 gas (our estimate from the 107.3 eV that Ozaki et al., 2016 give for Si 2p, which we take for the doublet's centre); C 1s at 290.84 eV in CH4 gas (as given by Wang and Chong, 2025); N 1s at 405.52 eV in NH3 gas (as given by Jana and Herbert, 2023).", "known_errors": "Our lab check was on free molecules. r²SCAN missed 90 measured shifts between two gases or two atoms of one by 0.14 eV on average, or 7% of their mean size (HSE06 by 0.16 eV, RPBE by 0.21 eV and PBEsol by 0.17 eV), and by 0.8 at most, and had the right sign in 86 of the 86 of 0.2 eV or more. That met our own marks. On the molecules by which we chose the PAW files, r²SCAN's shifts differed on average from those of all-electron PySCF, whose whole core relaxes, by 0.18 eV for Si (7%; 6 molecules; 0.11 eV in the final-state part alone), 0.05 eV for C (1%; 10 molecules; 0.03 eV in the final-state part alone) and 0.04 eV for N (1%; 8 molecules; 0.02 eV in the final-state part alone). A line also depends on its structure: bonds 0.02 Å shorter moved one molecule's Hf 4f by 0.22 eV.", "lines": [{"line": "Si 2p3/2", "atom": "Si1", "which_is": "Si bonded to 3 H and N", "atoms_like_it_with_itself": 1, "bond_lengths_ang": {"H": [1.48, 1.48, 1.5], "N": [1.72]}, "binding_energy_eV": {"r²SCAN": 106.55, "HSE06": 106.57, "RPBE": 106.49, "PBEsol": 106.52}, "shifts": [{"from": "free SiH4's Si bonded to 4 H", "eV": {"r²SCAN": -0.55, "HSE06": -0.53, "RPBE": -0.61, "PBEsol": -0.58}, "initial-state_part_in_r²SCAN_eV": -0.17, "final-state_part_in_r²SCAN_eV": -0.38}], "in_r²SCAN": {"bader_charge_without_and_with_the_hole_e": [2.73, 2.11]}}, {"line": "C 1s", "atom": "C2", "which_is": "C bonded to 3 H and C", "atoms_like_it_with_itself": 2, "bond_lengths_ang": {"H": [1.09, 1.09, 1.09], "C": [1.53]}, "binding_energy_eV": {"r²SCAN": 290.48, "HSE06": 290.49, "RPBE": 290.44, "PBEsol": 290.51}, "shifts": [{"from": "free CH4's C bonded to 4 H", "eV": {"r²SCAN": -0.36, "HSE06": -0.35, "RPBE": -0.4, "PBEsol": -0.33}, "initial-state_part_in_r²SCAN_eV": 0.32, "final-state_part_in_r²SCAN_eV": -0.68}], "in_r²SCAN": {"bader_charge_without_and_with_the_hole_e": [0.07, -1.09]}}, {"line": "C 1s", "atom": "C3", "which_is": "C bonded to 2 H, N and C", "atoms_like_it_with_itself": 2, "bond_lengths_ang": {"H": [1.09, 1.1], "N": [1.46], "C": [1.53]}, "binding_energy_eV": {"r²SCAN": 291.38, "HSE06": 291.4, "RPBE": 291.3, "PBEsol": 291.4}, "shifts": [{"from": "free CH4's C bonded to 4 H", "eV": {"r²SCAN": 0.54, "HSE06": 0.56, "RPBE": 0.46, "PBEsol": 0.56}, "initial-state_part_in_r²SCAN_eV": 1.38, "final-state_part_in_r²SCAN_eV": -0.84}], "in_r²SCAN": {"bader_charge_without_and_with_the_hole_e": [0.42, -0.73]}}, {"line": "N 1s", "atom": "N4", "which_is": "N bonded to 2 C and Si", "atoms_like_it_with_itself": 1, "bond_lengths_ang": {"C": [1.46, 1.46], "Si": [1.72]}, "binding_energy_eV": {"r²SCAN": 403.96, "HSE06": 403.99, "RPBE": 403.92, "PBEsol": 404.13}, "shifts": [{"from": "free NH3's N bonded to 3 H", "eV": {"r²SCAN": -1.56, "HSE06": -1.53, "RPBE": -1.6, "PBEsol": -1.39}, "initial-state_part_in_r²SCAN_eV": 0.15, "final-state_part_in_r²SCAN_eV": -1.71}], "in_r²SCAN": {"bader_charge_without_and_with_the_hole_e": [-1.56, -1.34]}}], "agreement_of_the_functionals": {"shifts_whose_sign_they_agree_on": 4, "shifts_whose_sign_they_disagree_on": 0, "their_mean_span": "0.12 eV, or 15% of the shifts' mean size"}, "structure": {"about": "In Å. The atoms with lines are numbered.", "atoms": ["Si1 0.00 0.00 0.00", "C2 0.92 -0.80 -3.42", "C3 1.67 -0.59 -2.11", "N4 1.10 0.44 -1.24", "H -1.41 -0.24 -0.44", "H -0.05 1.10 0.99", "H 0.48 -1.26 0.62", "C 2.44 2.33 -2.16", "C 1.06 1.79 -1.78", "H 2.36 3.38 -2.46", "H 2.87 1.79 -3.00", "H 3.12 2.27 -1.31", "H 0.63 2.44 -1.02", "H 0.40 1.86 -2.66", "H 1.69 -1.52 -1.54", "H 2.72 -0.35 -2.32", "H 0.95 0.09 -4.04", "H 1.37 -1.62 -3.99", "H -0.12 -1.05 -3.23"]}, "run_times": ["the ground state of a molecule in VASP, in PBEsol and then RPBE and then r²SCAN and then HSE06 (19 atoms): 168 s on 16 vCPUs (AMD EPYC).", "a core hole of a molecule in VASP, in PBEsol and then RPBE and then r²SCAN and then HSE06, 4 runs (19 atoms): 159 to 263 s each on 16 vCPUs (AMD EPYC, Intel Xeon)."]}